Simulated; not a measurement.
{"formula": "Pb2O3", "space_group": "R-3", "property": "point defect", "of": {"defect": "Pb vacancy", "site_is_one_of": [["Pb", "6c", 0, 0, 0.1242], ["Pb", "6c", 0, 0, 0.3381]]}, "method": {"name": "r²SCAN+rVV10 supercell at one k-point, searched from several starting structures in PBEsol, corrected for its size, and set against HSE06's band edges", "program": "VASP 6.6.1, with our DFT code for the band edges and the permittivity, and pydefect 0.10.1 for the correction"}, "notes": ["Charges from +2 to −2 were calculated, in a supercell of 60 atoms whose images lie 10.6 Å apart. There, at one mean-value k-point, away from Γ, VASP relaxed 17 defect structures with PBEsol, and then, with r²SCAN+rVV10, the best at each charge that the defect held. A relaxation stops, often at its first step in the second functional, once it is predicted to gain under 4 meV more in the first or 8 meV in the second, and that gain is counted. One that runs out of steps may have up to 50 meV left. The size correction (after Kumagai and Oba) uses a static permittivity of 15.2 to 15.6 by axis.", "The remaining notes are on the crystal's structure and ground state.", "The gap in r²SCAN+rVV10 is typically 20 to 30% too narrow, by our tests."], "caution": "Some of these results are doubtful; see the notes after them.", "structure": {"cell": {"a": 5.712, "c": 17.947}, "sites": [["Pb", "6c", 0, 0, 0.1242], ["Pb", "6c", 0, 0, 0.3381], ["O", "18f", 0.0082, 0.3648, 0.9338]], "relaxed_in": "r²SCAN+rVV10", "starting_structure": "a calculated one from the Open Quantum Materials Database"}, "values": {"stable_charges": null, "transition_levels": null, "formation_energy_with_fermi_level_at_valence_band_top_eV": null, "formation_energy_with_fermi_level_in_mid_gap_eV": null}, "ground_state": {"method": "r²SCAN+rVV10", "program": "our DFT code", "energy_above_hull_meV_per_atom": 38, "magnetic_order": "none"}, "notes_on_the_results": {"notes": ["The band edges are HSE06's, by our DFT code, 2.3 eV apart. Aligned by the mean electrostatic potential, HSE06's valence-band top lies 0.38 eV below r²SCAN+rVV10's, and its conduction-band bottom 0.23 eV above r²SCAN+rVV10's, whose gap is 1.66 eV with the supercell's settings. These values leave out spin–orbit coupling, which narrows the ground state's gap by 0.06 eV. Unless it is said below, a deep level stays put while those edges move, so its depth changes by that edge's shift.", "The defect's levels aren't settled, since at a charge of +2 and +1 the whole cell rearranged. Started from the same rearrangement, the perfect supercell gains nothing that matters in PBEsol, so the rearrangement is the defect's own, and reaches too far for this cell.", "The study goes on without counting those runs of the defect, so none of the numbers below is settled. That leaves no calculated state at a charge of +1, though one there may be stable. It may lie far lower, so any formation energy below may be far too high, and any charge beyond those that were calculated is a guess. As the Fermi level rises through the gap, the defect's charge goes from 0 to −2. (0/−2) isn't settled: at a charge of −1, its hole might trap itself in so polar a crystal, and no distortion that would trap it was calculated. Whatever that state's energy, the charges 0 and −2 cross 0.84 eV above the valence-band top and 1.43 eV below the conduction-band bottom. The charge of 0 may not be stable at all, since the state at a charge of −1 may lie lower.", "At a charge of 0, its 3 nearest O (at first 2.31 Å away) move by 0.1 to 0.4 Å outwards. At a charge of −2, its 3 nearest O (at first 2.31 Å away) move about 0.25 Å outwards.", "Formation energy, not settled: 1.41 eV with the Fermi level in mid-gap (2.00 eV at the valence-band top and −0.87 eV at the conduction-band bottom), with a chemical potential, counted from the element at 0 K, of −2.22 eV for Pb, in equilibrium with solid PbO₂ from the Materials Project and solid Pb₃O₄ from the Materials Project. By these energies the crystal can't form from O₂ at 1000 K and 1 bar (−1.10 eV for O), so, of the growths that its competing phases allow, the one that needs the least of that gas is taken, whether or not it is the best. Where the energy is below zero, the defect would form until it had moved the Fermi level. These energies put the crystal 33 meV per atom above its competing phases of other formulas, so it is taken as level with them, which narrows the chemical potentials' range or fixes them.", "At a charge of +2 and +1 at least one starting structure didn't settle, or rearranged the whole cell, and is left out. It didn't settle on every site, so a lower one may have been missed.", "These further numbers aren't settled. A state at a charge of −1 isn't counted, since a carrier might trap itself more deeply. States at a charge of +2 and +1 aren't counted, since the whole cell rearranged. If they are counted, then by r²SCAN+rVV10's own states, at +2, +1, 0, −1 and −2, the metastable (−1/−2) lies 0.37 eV above the valence-band top, (+2/0) lies 0.65 eV above the valence-band top and the uncounted state at a charge of +1 misses being stable by 0.53 eV. A carrier in a wide orbital is counted from its band edge there, and moves with it from r²SCAN to HSE06. The energy of so spread a hole depends on the cell. At its one k-point, the perfect crystal's highest filled level lies 0.04 eV below the valence-band top.", "The remaining notes are on the crystal's structure and ground state.", "The crystal lies 38 meV per atom above another structure of this formula, one from the Materials Project in space group P2_1/c."], "on_the_method": {"known_error": "This sort of defect wasn't checked systematically, but donors' levels deeper than 0.1 eV were 0.4 eV from measured ones on average, and anion vacancies' 0.6 eV; formation energies were 0.5 eV off for Schottky and Frenkel pairs, nearly all in halides, and a like calculation of neutral oxygen vacancies was 0.8 eV off."}}, "run_times": {"this_property": ["Our DFT code, r²SCAN single point, 2 runs (10 atoms): 4 s (4×4×4 k-mesh) and 11 s (245 k-points) on 4 vCPUs (AMD EPYC).", "Our DFT code, r²SCAN single point with band energies, 4 runs (10 atoms): from 5 s (100 k-points, bands at 4 k-points) to 10 s (4×4×4 k-mesh, bands at 72 k-points) on 4 vCPUs (AMD EPYC), summing to 29 s.", "Our DFT code, HSE06 single point with band energies (10 atoms, 4×4×4 k-mesh, bands at 4 k-points): 57 s on 16 vCPUs (AMD EPYC).", "Our DFT code, r²SCAN DFPT Γ-point phonons, permittivity and Born charges with their ground state (10 atoms, 98 k-points, further k-points of its own for the field's response): 32 s on 16 vCPUs (AMD EPYC).", "pydefect, finite-size charge corrections, 18 runs: 2 to 3 s each on 4 vCPUs, summing to 37 s.", "Its runs, timed or not, include those on the perfect crystal, and any on an element, but not those behind its hull of competing phases."]}}